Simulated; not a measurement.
{"material": "amorphous Fe₇₈P₁₂Ta₁₀", "nominal_atomic_percent": {"Fe": 78.0, "P": 12.0, "Ta": 10.0}, "how_its_cells_were_made": "The learned potential PET-OMat-S 1.0 cooled 4 melts of about 100 atoms (starting temperature 1800 to 2100 K) at 19 to 23 K/ps, with its pressure corrected to DFT's, to 45% of their starting temperature, and then to 300 K in a few ps. VASP, in r²SCAN at one k-point, with collinear spin from a ferromagnetic start, then relaxed each glass's atoms and volume at 0 K. So fast a quench leaves more disorder than a real glass has, and the composition may really crystallise or unmix.", "cell": "Number 1 of 3. One cell's values scatter about the glass's.", "atoms_in_the_cell": {"Fe": 78, "P": 12, "Ta": 10}, "structure": {"method": "A learned potential's quench, relaxed in r²SCAN by VASP.", "cubic_cell_side_angstrom": 10.777, "positions_angstrom": {"Fe": [[9.06, 5.45, 1.78], [9.45, 7.75, 6.22], [8.31, 10.41, 9.38], [0.8, 2.69, 6.76], [4.94, 10.28, 2.2], [8.82, 10.08, 5.02], [6.7, 8.04, 9.14], [7.8, 9.98, 2.7], [10.53, 2.99, 4.3], [6.04, 10.56, 8.9], [6.5, 5.52, 9.32], [3.73, 0.33, 8.27], [0.87, 7.95, 7.14], [5.31, 1.0, 0.35], [2.59, 7.07, 0.67], [10.05, 9.95, 7.48], [2.12, 6.18, 8.96], [3.68, 8.13, 2.54], [6.48, 1.43, 2.65], [5.66, 1.03, 6.91], [4.39, 7.14, 8.96], [4.32, 5.33, 10.65], [0.33, 2.55, 0.01], [0.63, 1.17, 1.94], [10.77, 10.7, 10.43], [5.98, 6.38, 7.0], [7.0, 8.49, 4.94], [1.28, 7.94, 2.91], [1.71, 1.83, 8.85], [8.52, 5.92, 7.52], [7.84, 3.46, 2.93], [1.67, 4.4, 5.16], [5.32, 4.2, 3.17], [3.03, 6.5, 6.59], [3.95, 1.65, 2.83], [6.67, 5.12, 0.96], [5.49, 2.43, 4.81], [7.18, 1.94, 9.39], [1.99, 3.08, 2.55], [7.97, 0.8, 7.15], [4.34, 3.22, 1.09], [0.82, 6.76, 4.95], [9.28, 8.29, 9.21], [2.81, 8.69, 8.04], [3.97, 0.29, 5.28], [2.3, 4.18, 7.65], [9.25, 3.53, 6.59], [2.73, 1.13, 0.59], [1.78, 9.49, 0.99], [7.84, 2.13, 5.18], [6.7, 9.77, 0.46], [5.1, 6.8, 4.71], [0.25, 5.44, 6.8], [9.02, 1.24, 3.35], [0.31, 9.14, 5.0], [2.73, 8.37, 5.15], [2.38, 3.77, 10.01], [10.47, 7.61, 0.99], [6.46, 0.02, 4.74], [1.05, 8.28, 9.73], [8.78, 3.68, 0.11], [7.18, 6.04, 3.21], [4.41, 4.86, 8.23], [0.42, 5.45, 0.07], [6.9, 4.52, 5.1], [10.09, 1.11, 5.99], [4.43, 4.7, 5.81], [0.0, 4.15, 8.83], [8.81, 5.93, 10.06], [10.36, 9.77, 2.47], [3.01, 5.96, 3.72], [3.48, 2.38, 6.63], [7.62, 9.21, 7.21], [6.24, 8.21, 2.68], [9.46, 5.16, 4.76], [5.47, 7.44, 0.42], [7.86, 7.47, 0.89], [1.91, 1.8, 4.7]], "P": [[2.45, 4.81, 1.19], [1.98, 10.38, 9.44], [7.71, 6.52, 5.42], [4.78, 9.16, 4.3], [8.32, 3.95, 8.73], [10.05, 3.14, 2.0], [4.96, 6.24, 2.27], [10.61, 6.54, 8.74], [0.22, 0.45, 4.11], [3.47, 3.37, 4.31], [6.65, 2.84, 0.76], [9.02, 9.44, 0.62]], "Ta": [[2.42, 10.31, 3.36], [1.83, 10.68, 6.55], [8.63, 1.16, 0.85], [4.94, 8.97, 6.89], [9.73, 1.75, 8.75], [9.28, 7.64, 3.49], [6.41, 3.44, 7.24], [4.09, 9.38, 10.38], [4.46, 2.53, 9.22], [0.59, 5.43, 2.75]]}}, "density": {"method": "The volume that VASP's r²SCAN gave after the learned potential's quench.", "known_error": "Against 31 measured amorphous metals it was 3% high on average, and its root-mean-square error in a change was 9%.", "g_per_cm3": 8.67}}